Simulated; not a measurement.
{"formula": "Sc3Zr4TaN8", "space_group": "R-3m", "property": "band gap", "method": {"name": "HSE06, without phonons or spin–orbit coupling, but for the values that name the coupling", "program": "dft", "known_error": "In our tests HSE06 closed several narrow gaps, of up to 0.3 eV, and an optical one of 0.75 eV. A zero can also be false where the real crystal has a lower symmetry."}, "notes": ["The calculation keeps the crystal's symmetry, so it could miss a gap that needs orbitals or charges to order, or atoms to pair."], "structure": {"cell": {"a": 6.392, "c": 15.66}, "sites": [["Sc", "9d", 0.5, 0, 0.5], ["Zr", "3a", 0, 0, 0], ["Zr", "9e", 0.5, 0, 0], ["Ta", "3b", 0, 0, 0.5], ["N", "6c", 0, 0, 0.2495], ["N", "18h", 0.1647, 0.8353, 0.5804]], "relaxed_in": "r²SCAN", "starting_structure": "a calculated one from the Alexandria database"}, "values": {"band_gap_eV": 0.0, "band_gap_with_spin_orbit_eV": 0.0}, "ground_state": {"method": "r²SCAN", "program": "dft", "energy_above_hull_meV_per_atom": 52, "band_gap_eV": 0.0, "band_gap_with_spin_orbit_eV": 0.0, "magnetic_order": "none"}, "notes_on_the_results": {"notes": ["When HSE06 is made self-consistent with spin–orbit coupling, there is still no gap."]}, "run_times": {"this_property": ["HSE06 single point with band energies (16 atoms, 108 k-points, bands at 8 k-points): 43 s on 16 vCPUs (AMD EPYC).", "HSE06 single point (16 atoms, 108 k-points): 21 s on 16 vCPUs (AMD EPYC).", "r²SCAN+SOC single point with band energies (16 atoms, 196 k-points, with a search for the band edges over many further k-points): 25 s on 16 vCPUs (AMD EPYC).", "HSE06+SOC single point with band energies (16 atoms, 108 k-points, bands at 3 k-points): 3.4 min on 32 vCPUs (AMD EPYC).", "Together these used 2.2 vCPU-hours."]}}